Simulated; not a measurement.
{"formula": "La2MgMnO6", "space_group": "C2/m", "property": "orbital make-up of the electronic states", "method": {"name": "r²SCAN+U (U = 1.7 eV on Mn), with Löwdin's projections of the states", "program": "our DFT code", "known_error": "In our tests on eleven compounds of Cr to Ni, VASP's U, which acts on other orbitals than our DFT code's, gave the d states 1 to 9 points more of the valence edge, in one made the lowest empty state another band's, and moved the d states' centre up by up to 0.4 eV and the anion's p down by up to 0.6 in the five where those were compared, while another choice of orbitals often changes a share by 10 to 60% of itself."}, "notes": ["Our DFT code projects the states on free atoms' orbitals, made orthogonal by Löwdin's method, and our own script averages over energy, so counts and shares are approximate.", "A shell's centre is the mean energy of the middle 80% of its filled states, over all its element's atoms, and its marks are the means around their 10% and 90% points. Its count includes its share of the bonds, so a formally empty shell has one too.", "What a shell has below the lowest energy that is counted, as in the 2s bands of N, O and F, is left out, so its count can be short.", "Energies are from the valence-band top, and states are counted down to −12 eV. A shell may have gaps between its marks, so its centre is a mean and needn't be a level. Weight in a distant band can pull a mark far out, and the centre too.", "The U lowers the filled states of the shell that it acts on and raises the empty ones, so these figures depend on its size.", "The shares of the highest filled and the lowest empty state are means over any states that are degenerate with them. Those within 0.3 eV can differ, since a flatter band nearby can outweigh that state.", "The rest of the states lies in shells that aren't named, such as most elements' outer s, or in no orbital, as between the atoms. Most metals' empty p shells aren't projected on, so their neighbours' counts and shares take in part of that weight.", "The d shell of La is wide enough to take in part of the neighbours' states, so its weight in the filled states can be too high.", "The f shell of La is empty in the free atom, so its count is mixed in from other states, and its weight in the filled states depends much on the projection.", "The remaining notes are on the crystal's structure and ground state.", "In our tests on oxides, the gap in r²SCAN with a U missed measured ones by 0.5 eV on average, and was about as often too wide as too narrow.", "r²SCAN+U can choose the wrong magnetic order, or give one to a crystal that really has none."], "values": {"filled_shells": {"La 5d": {"electrons_per_atom": 1.1, "centre_eV": -2.35, "lower_mark_eV": -4.3, "upper_mark_eV": -0.6}, "La 4f": {"electrons_per_atom": 0.2, "centre_eV": -1.47, "lower_mark_eV": -3.6, "upper_mark_eV": -0.4}, "Mn 3d": {"electrons_per_atom": 4.8, "centre_eV": -3.51, "lower_mark_eV": -4.9, "upper_mark_eV": -0.7}, "O 2p": {"electrons_per_atom": 5.0, "centre_eV": -1.93, "lower_mark_eV": -4.1, "upper_mark_eV": -0.4}}, "shares_within_0.3_eV_of_the_valence_band_top_percent": {"O 2p": 90, "Mn 3d": 4, "La 5d": 2, "La 4f": 1, "the rest": 3}, "shares_within_0.3_eV_of_the_conduction_band_bottom_percent": {"Mn 3d": 53, "O 2p": 34, "La 4f": 2, "La 5d": 2, "the rest": 9}, "shares_of_the_highest_filled_state_percent": {"O 2p": 97, "La 5d": 1, "the rest": 2}, "shares_of_the_lowest_empty_state_percent": {"Mn 3d": 55, "O 2p": 29, "La 4f": 2, "La 5d": 1, "the rest": 12}}, "structure": {"cell": {"a": 9.481, "b": 5.462, "c": 5.527, "beta": 125.37}, "sites": [["La", "4i", 0.2496, 0, 0.7446], ["Mg", "2a", 0, 0, 0], ["Mn", "2d", 0, 0.5, 0.5], ["O", "4i", 0.2595, 0, 0.1898], ["O", "8j", 0.0376, 0.2573, 0.2979]], "relaxed_in": "r²SCAN+U (U = 1.7 eV on Mn)", "starting_structure": "a calculated one from the Alexandria database"}, "ground_state": {"method": "r²SCAN+U", "program": "our DFT code", "energy_above_hull_meV_per_atom": 0, "magnetic_order": "antiferromagnetic"}, "run_times": {"this_property": ["Our DFT code, r²SCAN+U single point with density of states (20 atoms, 100 k-points, 700-point k-mesh for the density of states, spin-polarised): 2.2 min on 16 vCPUs (AMD EPYC)."]}}